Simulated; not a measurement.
{"material": "amorphous SiO₂/largely crystalline HfO₂ with an oxide layer of 50% Sr and 50% Zr, at 10.9×10¹⁴ cations/cm²", "family": "thinner and thicker dipole layers between amorphous silica and largely crystalline hafnia", "design": {"dopant": "Zr", "codopant": "Sr", "share": 50, "cations": 12}, "added_cations_1e14_per_cm2": {"Sr": 5.44, "Zr": 5.44}, "method": "Learned potentials made this structure. NEP89 quenched the two films, and PET-MAD relaxed them, and then, with every mass set to 25 u, melted the middle of the stack at 5000 K, held it at 3200 K for 4.5 ps, cooled it to 1400 K in 9 ps and then to 100 K, and relaxed it. r²SCAN at 500 eV (PAW, Γ point, dipole correction) then relaxed it for up to 12 steps, towards 0.12 eV/Å. Atoms tagged 0 stayed where the potentials put them, and those tagged 2 moved as one body. The undoped stacks' and crystalline oxides' values were calculated beforehand in the DFT code, with the same PAW files. A threshold shift is the vacuum step of a blank, which is the same stack with a layer of HfO₂, less this stack's. The blank's layer has as many cations as this one. What HSE06 adds to the blank is taken from a blank with eight. No cell was tested for whether bonds still join the silica to the hafnia.", "check_against_measurements": "At this dose the method failed its check. With La, Al and Y, mean shifts from the blank were 0.37 V off, where predicting no shift gives 0.29, though the three came out in the measured order. From the stack with no layer, which wasn't the check's zero, they were 0.20 V off. The measured values were interpolated or scaled from other doses, and the other elements and quantities are unchecked at this one. Measured with Sr alone, in other stacks: the most negative of five caps of unknown dose (Kirsch et al., Applied Physics Letters, 2008), whose shifts were 0.25 to 0.6 V in size (Sivasubramani et al., VLSI Symposium 2007). No measured shift was compared for Zr.", "limits": "There is no silicon channel, gate metal or fixed charge, and the layer was put at the interface by hand. The potentials have no explicit long-range electrostatics. PET-MAD's energies favour large dipoles more than r²SCAN's do, so it probably exaggerates differences between layers. The slab's free faces can set its gap. The melt's height is fixed by an assumed volume for each oxide, which the added thickness mostly repeats.", "note": "This is one small glass. Its step scatters from glass to glass by 0.6 to 1.2 V, depending on the layer, so only the mean of many is a prediction. A state's shares are as the DFT code divides it among the atoms, and another division would give other shares.", "zero_of_the_shifts": "The blank only adds HfO₂ to HfO₂, which should shift nothing, yet its vacuum step lies 0.41 ± 0.05 V from that of the stack with no layer, for an unknown cause. So the zero of these shifts is unsure by about that much, and those from the blank were mostly more negative than the measured ones.", "threshold_shift_of_all_cells_V": {"mean": -0.906, "standard_error": 0.074, "cells": 127, "mean_from_the_stack_with_no_layer": -0.501}, "r2SCAN": {"vacuum_step_hafnia_less_silica_eV": -0.463, "slab_gap_eV": 4.082, "highest_filled_state_shares": {"Si": 0.04, "O": 0.91, "Hf": 0.0, "Zr": 0.01, "Sr": 0.04}, "lowest_empty_state_shares": {"Si": 0.05, "O": 0.53, "Hf": 0.33, "Zr": 0.03, "Sr": 0.06}, "threshold_shift_V": -2.12, "largest_force_left_eV_per_angstrom": 0.11, "dopants": {"Sr": {"effective_coordination_number": 5.6, "oxygen_bond_angstrom": 2.54, "share_of_its_oxygens_on_Si": 0.5, "share_of_its_oxygens_on_Hf": 0.47}, "Zr": {"effective_coordination_number": 4.86, "oxygen_bond_angstrom": 2.057, "share_of_its_oxygens_on_Si": 0.5, "share_of_its_oxygens_on_Hf": 0.29}}, "Si_O_Si_bridges": 39, "oxygens_on_one_Si": 18, "O_O_bonds": 0}, "structure_from_the_learned_potentials": {"cell_angstrom": [10.5, 10.5, 31.0], "elements": "Si O O O O O Si O O O O O Si Si O Si O O O Si O O O Si O Si Si Si O O Si Si O Si Si Si O O O Si Si O Si O O Si O O O O O Si O Si O O O O Si O Si O Si O O O O O O O O O O O O O O O Hf Hf O O O O O Hf Hf Hf Hf O O O O O O O Hf O Hf Hf O Hf O Hf Hf O O O O O Hf O O O O O O Hf O O O Hf O O Hf Hf O Hf O O Hf O Hf Hf O Hf O O O O O O Hf Hf Zr O Sr Sr O O O O Zr O Zr O O Sr O Sr O Sr Zr Zr O O O O O Sr O O O Zr", "tags": "110111110011111110000100100001110110001000001000001010101010001011100111111222121221212111212211212222212221112112122112121111122212212211122211111111111111111111111111111111", "positions_angstrom": [[10.043, 1.007, 11.983], [1.346, 4.352, 15.993], [5.498, 1.942, 8.041], [4.965, 6.486, 11.131], [9.308, 2.207, 12.806], [3.49, 8.18, 9.984], [2.505, 6.928, 9.651], [1.601, 2.947, 13.809], [8.62, 5.064, 6.941], [3.021, 6.167, 8.247], [3.572, 1.621, 12.729], [7.722, 3.727, 11.472], [4.877, 8.11, 10.851], [7.74, 2.702, 12.805], [0.154, 4.945, 13.78], [7.352, 6.626, 13.303], [8.344, 6.205, 12.056], [2.45, 4.68, 6.038], [6.457, 4.384, 8.27], [3.416, 8.642, 6.502], [3.221, 0.674, 7.681], [8.202, 5.758, 9.556], [1.993, 8.897, 7.298], [6.089, 3.212, 7.218], [7.994, 10.436, 15.119], [8.752, 9.887, 7.563], [2.376, 6.126, 6.732], [6.188, 8.374, 8.053], [5.011, 3.895, 6.215], [4.023, 1.636, 10.157], [0.456, 3.671, 14.797], [3.68, 2.592, 11.433], [9.232, 0.253, 6.263], [8.619, 4.973, 10.982], [10.268, 6.804, 18.475], [0.744, 7.982, 7.824], [3.233, 3.182, 8.033], [9.786, 8.64, 7.735], [1.008, 7.609, 9.365], [7.53, 5.58, 8.057], [8.826, 3.444, 6.842], [0.48, 1.343, 7.881], [0.002, 1.269, 6.321], [3.533, 9.895, 5.471], [2.256, 6.0, 10.899], [3.462, 3.5, 6.434], [7.404, 2.807, 6.371], [4.726, 8.61, 7.435], [8.807, 0.345, 8.882], [3.287, 2.171, 5.527], [5.977, 5.685, 13.208], [3.953, 1.818, 8.582], [1.02, 0.701, 12.647], [2.821, 0.724, 6.074], [2.215, 3.189, 11.175], [9.991, 2.781, 5.914], [6.828, 1.368, 12.587], [9.069, 2.975, 8.384], [4.644, 5.347, 12.272], [6.768, 6.92, 7.635], [9.789, 1.638, 8.941], [0.836, 6.633, 6.894], [2.164, 1.428, 13.543], [7.237, 9.408, 7.389], [4.946, 9.012, 12.157], [10.286, 1.651, 10.46], [9.75, 5.537, 17.684], [3.229, 7.18, 5.821], [1.272, 0.677, 5.56], [10.194, 4.746, 10.96], [4.728, 3.84, 11.628], [6.118, 8.459, 9.707], [1.16, 5.397, 21.616], [9.047, 5.38, 21.847], [9.07, 1.926, 21.827], [10.148, 5.326, 25.479], [2.091, 5.332, 25.518], [7.659, 3.584, 23.71], [2.497, 1.814, 19.964], [0.943, 0.076, 25.099], [6.389, 4.693, 17.315], [10.185, 3.576, 23.522], [2.092, 8.825, 25.519], [6.642, 6.939, 19.773], [4.892, 5.338, 25.46], [10.463, 0.162, 21.296], [3.523, 8.83, 23.984], [0.078, 3.628, 21.433], [2.647, 5.31, 20.008], [3.871, 8.762, 21.934], [4.894, 1.837, 25.462], [0.952, 8.877, 21.22], [10.185, 7.078, 23.523], [4.934, 7.082, 23.502], [0.942, 0.605, 19.513], [6.322, 5.294, 21.672], [8.776, 5.334, 24.006], [3.85, 7.016, 19.794], [8.775, 1.834, 24.006], [0.943, 7.078, 25.101], [7.661, 7.086, 23.711], [6.184, 0.086, 25.094], [4.893, 8.835, 25.458], [3.883, 0.671, 16.437], [0.944, 3.577, 25.101], [2.405, 0.078, 23.701], [4.933, 3.581, 23.506], [3.072, 1.986, 17.82], [8.942, 8.615, 21.841], [3.814, 5.293, 21.765], [6.185, 3.585, 25.094], [4.919, 6.436, 15.559], [6.252, 1.578, 21.162], [7.333, 5.335, 25.523], [3.779, 1.898, 21.836], [2.407, 3.581, 23.704], [10.148, 8.834, 25.478], [7.844, 8.746, 19.993], [9.863, 2.789, 15.472], [2.094, 1.827, 25.518], [6.595, 3.625, 19.782], [6.185, 7.085, 25.091], [6.216, 9.039, 21.065], [3.695, 9.388, 17.076], [5.094, 7.12, 21.34], [7.746, 5.279, 20.268], [8.766, 0.046, 20.111], [3.524, 1.83, 23.987], [7.335, 1.837, 25.529], [7.657, 0.087, 23.712], [5.224, 3.501, 21.407], [7.332, 8.837, 25.524], [3.523, 5.333, 23.986], [4.844, 0.022, 21.409], [2.404, 7.081, 23.699], [8.775, 8.836, 24.005], [1.103, 6.636, 19.442], [1.125, 1.867, 21.647], [3.972, 3.563, 19.815], [4.932, 0.084, 23.505], [10.152, 1.827, 25.475], [10.183, 0.074, 23.519], [0.022, 7.144, 21.47], [7.943, 1.97, 20.074], [3.075, 5.43, 15.73], [7.829, 6.24, 14.786], [10.393, 3.128, 17.728], [5.269, 7.45, 17.733], [7.125, 9.323, 18.127], [10.449, 8.132, 17.637], [9.156, 3.661, 19.926], [3.329, 5.399, 13.238], [6.744, 10.172, 13.615], [3.431, 5.162, 17.829], [4.783, 3.514, 17.808], [9.174, 10.175, 11.964], [3.706, 0.18, 19.839], [2.08, 8.971, 18.904], [9.183, 7.05, 19.771], [10.19, 6.752, 15.518], [8.27, 1.661, 18.081], [8.608, 8.358, 10.772], [7.278, 0.424, 16.907], [6.278, 4.804, 15.341], [7.222, 3.442, 14.141], [2.551, 0.604, 14.876], [5.618, 1.569, 17.19], [7.289, 8.212, 13.059], [1.389, 3.636, 19.751], [3.63, 8.536, 14.357], [5.337, 10.304, 15.034], [4.504, 3.728, 15.751], [2.094, 7.063, 15.396], [1.35, 4.68, 12.093]]}, "structure_after_r2SCAN": {"cell_angstrom": [10.5, 10.5, 31.0], "elements": "Si O O O O O Si O O O O O Si Si O Si O O O Si O O O Si O Si Si Si O O Si Si O Si Si Si O O O Si Si O Si O O Si O O O O O Si O Si O O O O Si O Si O Si O O O O O O O O O O O O O O O Hf Hf O O O O O Hf Hf Hf Hf O O O O O O O Hf O Hf Hf O Hf O Hf Hf O O O O O Hf O O O O O O Hf O O O Hf O O Hf Hf O Hf O O Hf O Hf Hf O Hf O O O O O O Hf Hf Zr O Sr Sr O O O O Zr O Zr O O Sr O Sr O Sr Zr Zr O O O O O Sr O O O Zr", "tags": "110111110011111110000100100001110110001000001000001010101010001011100111111222121221212111212211212222212221112112122112121111122212212211122211111111111111111111111111111111", "positions_angstrom": [[10.135, 1.035, 11.969], [1.798, 4.158, 15.798], [5.498, 1.942, 8.041], [5.02, 6.484, 11.003], [9.451, 2.29, 12.73], [3.541, 8.23, 9.9], [2.541, 6.986, 9.632], [1.604, 2.966, 13.557], [8.62, 5.064, 6.941], [3.021, 6.167, 8.247], [3.672, 1.698, 12.657], [7.869, 3.809, 11.348], [4.91, 8.119, 10.795], [7.89, 2.801, 12.676], [0.432, 5.123, 13.746], [7.546, 6.727, 13.135], [8.596, 6.291, 11.944], [2.45, 4.68, 6.038], [6.457, 4.384, 8.27], [3.416, 8.642, 6.502], [3.221, 0.674, 7.681], [8.289, 5.812, 9.492], [1.993, 8.897, 7.298], [6.089, 3.212, 7.218], [8.379, 10.458, 14.93], [8.752, 9.887, 7.563], [2.376, 6.126, 6.732], [6.188, 8.374, 8.053], [5.011, 3.895, 6.215], [4.103, 1.605, 10.141], [0.668, 3.784, 14.689], [3.837, 2.648, 11.362], [9.232, 0.253, 6.263], [8.792, 5.036, 10.881], [10.651, 6.838, 18.222], [0.744, 7.982, 7.824], [3.233, 3.182, 8.033], [9.786, 8.64, 7.735], [1.021, 7.638, 9.365], [7.53, 5.58, 8.057], [8.826, 3.444, 6.842], [0.48, 1.343, 7.881], [0.002, 1.269, 6.321], [3.533, 9.895, 5.471], [2.309, 6.167, 10.954], [3.462, 3.5, 6.434], [7.404, 2.807, 6.371], [4.726, 8.61, 7.435], [8.807, 0.345, 8.882], [3.287, 2.171, 5.527], [6.21, 5.751, 13.029], [3.953, 1.818, 8.582], [1.114, 0.664, 12.595], [2.821, 0.724, 6.074], [2.426, 3.32, 11.02], [9.991, 2.781, 5.914], [6.968, 1.489, 12.444], [9.069, 2.975, 8.384], [4.841, 5.348, 12.174], [6.768, 6.92, 7.635], [9.789, 1.638, 8.941], [0.836, 6.633, 6.894], [2.265, 1.464, 13.442], [7.237, 9.408, 7.389], [4.961, 8.997, 12.1], [10.362, 1.611, 10.428], [10.205, 5.618, 17.325], [3.229, 7.18, 5.821], [1.272, 0.677, 5.56], [10.351, 4.738, 10.832], [4.95, 3.84, 11.532], [6.168, 8.49, 9.69], [1.564, 5.423, 21.366], [9.461, 5.37, 21.6], [9.483, 1.937, 21.579], [10.574, 5.324, 25.231], [2.517, 5.33, 25.27], [8.085, 3.582, 23.462], [2.899, 1.838, 19.754], [1.369, 0.074, 24.85], [6.713, 4.867, 17.179], [10.612, 3.573, 23.273], [2.518, 8.823, 25.27], [7.031, 6.948, 19.563], [5.319, 5.336, 25.212], [10.866, 0.189, 21.052], [3.95, 8.828, 23.735], [0.474, 3.65, 21.189], [3.039, 5.343, 19.769], [4.286, 8.768, 21.687], [5.32, 1.835, 25.213], [1.33, 8.889, 20.965], [10.611, 7.076, 23.274], [5.36, 7.08, 23.253], [1.327, 0.644, 19.277], [6.738, 5.277, 21.447], [9.202, 5.331, 23.758], [4.236, 7.056, 19.567], [9.202, 1.831, 23.757], [1.37, 7.076, 24.852], [8.087, 7.083, 23.462], [6.61, 0.084, 24.845], [5.319, 8.833, 25.209], [4.212, 0.783, 16.239], [1.371, 3.575, 24.852], [2.831, 0.076, 23.452], [5.359, 3.579, 23.257], [3.44, 2.057, 17.637], [9.327, 8.581, 21.585], [4.228, 5.313, 21.521], [6.612, 3.582, 24.845], [5.18, 6.521, 15.379], [6.653, 1.582, 20.923], [7.759, 5.333, 25.275], [4.189, 1.901, 21.592], [2.834, 3.579, 23.455], [10.574, 8.832, 25.229], [8.258, 8.744, 19.748], [9.983, 3.029, 15.356], [2.521, 1.825, 25.27], [6.968, 3.621, 19.518], [6.612, 7.083, 24.842], [6.622, 9.067, 20.795], [4.032, 9.482, 16.828], [5.493, 7.138, 21.103], [8.127, 5.276, 20.035], [9.161, 0.048, 19.887], [3.951, 1.828, 23.738], [7.762, 1.835, 25.28], [8.084, 0.085, 23.463], [5.627, 3.506, 21.172], [7.759, 8.834, 25.276], [3.95, 5.33, 23.737], [5.247, 0.026, 21.16], [2.831, 7.078, 23.45], [9.202, 8.834, 23.756], [1.495, 6.663, 19.163], [1.534, 1.884, 21.424], [4.352, 3.588, 19.61], [5.358, 0.081, 23.256], [10.579, 1.825, 25.226], [10.61, 0.072, 23.271], [0.412, 7.146, 21.222], [8.331, 1.966, 19.845], [3.354, 5.446, 15.605], [8.052, 6.43, 14.622], [10.777, 3.115, 17.552], [5.645, 7.499, 17.558], [7.472, 9.344, 17.9], [10.728, 8.243, 17.484], [9.537, 3.664, 19.676], [3.556, 5.348, 13.166], [7.116, 10.275, 13.451], [3.766, 5.193, 17.658], [5.186, 3.558, 17.658], [9.182, 10.245, 12.009], [4.098, 0.196, 19.593], [2.441, 9.006, 18.671], [9.56, 6.995, 19.515], [10.416, 7.083, 15.302], [8.628, 1.637, 17.858], [8.74, 8.446, 10.639], [7.586, 0.45, 16.704], [6.568, 4.934, 15.211], [7.441, 3.561, 14.007], [2.719, 0.718, 14.794], [5.959, 1.643, 17.047], [7.411, 8.29, 12.809], [1.781, 3.656, 19.527], [3.944, 8.573, 14.334], [5.717, 10.45, 14.89], [4.873, 3.797, 15.608], [2.35, 7.076, 15.311], [1.484, 4.722, 12.012]]}, "run_times": ["melt and quench of 2 cells with the learned potential PET-MAD, 64 runs (174 atoms): 2,868 to 5,263 s each on 4 vCPUs (AMD EPYC, Intel Xeon).", "r²SCAN relaxation, 127 runs (174 atoms): 126 to 1,047 s each on 16 vCPUs (AMD EPYC, Intel Xeon).", "HSE06 single point, 4 runs (174 atoms): 421 to 773 s each on 16 vCPUs (AMD EPYC)."]}